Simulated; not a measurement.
{"formula": "ScHfPt2", "space_group": "Cmcm", "property": "electric field gradients and quadrupole couplings", "method": {"name": "r²SCAN", "program": "dft", "known_error": "These runs use's own PAW data, which differ from the ground state's."}, "notes": ["The gradients are for atoms at rest. Vzz is the tensor's principal value of largest size. A coupling is the size of eQVzz/h, for the isotope's tabulated quadrupole moment Q (Stone, IAEA, INDC(NDS)-0833, 2021). A site's number counts its element's sites in the structure's order.", "Spin–orbit coupling is left out, which can move the gradients at and beside Hf and Pt. In our tests it moved some heavy elements' by next to nothing, and Bi's in Bi₂Se₃ by over half."], "caution": "Some of these results are doubtful; see the notes after them.", "structure": {"cell": {"a": 3.508, "b": 19.263, "c": 4.297}, "sites": [["Sc", "4c", 0, 0.0585, 0.25], ["Hf", "4c", 0, 0.8074, 0.25], ["Pt", "4c", 0, 0.4397, 0.25], ["Pt", "4c", 0, 0.6683, 0.25]], "relaxed_in": "r²SCAN", "starting_structure": "a calculated one from the Alexandria database"}, "values": {"sites": {"Sc": {"Vzz_1e21_V_per_m2": -1.24, "asymmetry": 0.37, "isotope": "45Sc", "quadrupole_coupling_size_MHz": 6.59, "highest_NQR_line_MHz": 1.39}, "Hf": {"Vzz_1e21_V_per_m2": 4.05, "asymmetry": 0.69, "isotope": "177Hf", "quadrupole_coupling_size_MHz": 330, "highest_NQR_line_MHz": 67.1}, "Pt1": {"Vzz_1e21_V_per_m2": -14.1, "asymmetry": 0.73, "Vzz_axis": "along b"}, "Pt2": {"Vzz_1e21_V_per_m2": 14.0, "asymmetry": 0.89, "Vzz_axis": "along a"}}}, "ground_state": {"method": "r²SCAN", "program": "dft", "energy_above_hull_meV_per_atom": 33, "magnetic_order": "none"}, "notes_on_the_results": {"notes": ["By Löwdin's projections in the DFT code, Pt1's d orbitals hold 8.99 electrons, and dxy + dx²−y² − (dxz + dyz)/2 − dz² is +0.03, with z along the axis of Vzz; Pt2's d orbitals hold 8.89 electrons, and dxy + dx²−y² − (dxz + dyz)/2 − dz² is −0.07, with z along the axis of Vzz. These counts move charge from anions to cations, so they compare only between sites with like neighbours, and to about 0.03 electron. A positive imbalance makes Vzz more positive, but uneven p orbitals, which aren't counted, often outweigh it.", "The gradient at Pt1 and Pt2 is what is left of large parts that cancel.", "At Sc and Hf, a coarser mesh of k-points may change the gradient by up to a quarter, or by 0.04 × 10²¹ V/m² where it is small.", "We haven't compared a gradient at Pt1 and Pt2 with measurement, so the known error doesn't cover it.", "Where the asymmetry is near 1, Vzz's sign and axis say little."]}, "run_times": {"this_property": ["r²SCAN single point with electric field gradients (8 atoms, 2,750 k-points): 4.3 min on 4 vCPUs (Intel Xeon).", "r²SCAN single point with electric field gradients on a coarser k-mesh as a check (8 atoms, 1,404 k-points): 77 s on 4 vCPUs (Intel Xeon).", "r²SCAN single point (8 atoms, 640 k-points): 47 s on 4 vCPUs (Intel Xeon).", "Together these used 26 vCPU-minutes."]}}